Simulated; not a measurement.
{"formula": "ZrFeAl2", "space_group": "P2_1/m", "property": "altermagnetism and spin splitting", "method": {"name": "r²SCAN", "program": "dft", "known_error": "Its classing of a given order agreed with a second analysis for all 137 antiferromagnets in our tests, so it is as sure as the calculated order and structure."}, "notes": ["The remaining notes are on the crystal's structure and ground state.", "r²SCAN puts the magnetic metals Cr, Fe and Co too low in energy beside many of their compounds, so one that has been made can seem unstable, most of all where that element is among its competing phases.", "r²SCAN can give a metal moments that are too large, or that the real one lacks, and can choose the wrong order."], "structure": {"cell": {"a": 4.155, "b": 6.445, "c": 5.201, "beta": 111.16}, "sites": [["Zr", "2e", 0.0623, 0.25, 0.1476], ["Fe", "2e", 0.8323, 0.25, 0.5884], ["Al", "4f", 0.3862, 0.051, 0.7247]], "relaxed_in": "r²SCAN", "starting_structure": "a calculated one from the Alexandria database"}, "values": {"is_altermagnet": false, "largest_spin_moment_within_a_sphere_μB": 2.26}, "ground_state": {"method": "r²SCAN", "program": "dft", "energy_above_hull_meV_per_atom": 86, "magnetic_order": "antiferromagnetic"}, "notes_on_the_results": {"notes": ["In the calculated order, spins are parallel out to 3.75 Å, and opposed in all of the Fe–Fe pairs at 4.13 Å and in all at 4.16 Å. The real crystal's pattern can be another.", "It isn't an altermagnet, since a translation takes one spin's atoms to the other's, which makes the two spins' bands the same at every k-point. None of the orders that were searched is one."]}}